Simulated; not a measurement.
{"formula": "Pr3SiN3Se2", "space_group": "R-3", "property": "orbital make-up of the electronic states", "method": {"name": "r²SCAN, with Löwdin's projections of the states", "program": "our DFT code", "known_error": "In our tests on 61 crystals, our DFT code and VASP agreed within 0.05 eV on a centre and 1 point on a share nine times in ten, but another choice of orbitals often changes a share by 10 to 60% of itself, and typically moves a centre by 0.1 eV, or by 0.3 for an early metal's d and 0.7 for a metal's p."}, "notes": ["Our DFT code projects the states on free atoms' orbitals, made orthogonal by Löwdin's method, and our own script averages over energy, so counts and shares are approximate.", "A shell's centre is the mean energy of the middle 80% of its filled states, over all its element's atoms, and its marks are the means around their 10% and 90% points. Its count includes its share of the bonds, so a formally empty shell has one too.", "What a shell has below the lowest energy that is counted, as in the 2s bands of N, O and F, is left out, so its count can be short.", "Energies are from the valence-band top, and states are counted down to −12 eV. A shell may have gaps between its marks, so its centre is a mean and needn't be a level. Weight in a distant band can pull a mark far out, and the centre too.", "The shares of the highest filled and the lowest empty state are means over any states that are degenerate with them. Those within 0.3 eV can differ, since a flatter band nearby can outweigh that state.", "The rest of the states lies in shells that aren't named, such as most elements' outer s, or in no orbital, as between the atoms. Most metals' empty p shells aren't projected on, so their neighbours' counts and shares take in part of that weight.", "The d shell of Pr is wide enough to take in part of the neighbours' states, so its weight in the filled states can be too high.", "These states are calculated without spin–orbit coupling, which would split Se 4p.", "The remaining notes are on the crystal's structure and ground state.", "Pr is calculated as trivalent, with its 4f electrons held in the core, so their moment and levels are left out. Its PAW file is pslibrary's, regenerated with an added f projector that was set by agreement with VASP.", "The gap in r²SCAN is usually too narrow, but the 4f levels that are left out, above all Pr's and Tb's, can really lie inside a wide gap, and make the real one narrower still."], "structure": {"cell": {"a": 19.085, "c": 10.568}, "sites": [["Pr", "18f", 0.0132, 0.1481, 0.1112], ["Pr", "18f", 0.0185, 0.2524, 0.805], ["Pr", "18f", 0.0691, 0.8463, 0.5414], ["Si", "18f", 0.006, 0.0932, 0.7054], ["N", "18f", 0.0059, 0.0915, 0.325], ["N", "18f", 0.0083, 0.1196, 0.8679], ["N", "18f", 0.0196, 0.1778, 0.6254], ["Se", "18f", 0.0401, 0.2925, 0.2889], ["Se", "18f", 0.0407, 0.5408, 0.6656]], "relaxed_in": "r²SCAN", "starting_structure": "a measured one from the Crystallography Open Database"}, "values": {"filled_shells": {"Pr 5d": {"electrons_per_atom": 1.6, "centre_eV": -2.03, "lower_mark_eV": -6.1, "upper_mark_eV": -0.6}, "Si 3p": {"electrons_per_atom": 1.0, "centre_eV": -3.7, "lower_mark_eV": -5.5, "upper_mark_eV": -1.9}, "N 2p": {"electrons_per_atom": 4.3, "centre_eV": -1.83, "lower_mark_eV": -4.7, "upper_mark_eV": -0.3}, "Se 4p": {"electrons_per_atom": 4.7, "centre_eV": -1.53, "lower_mark_eV": -2.7, "upper_mark_eV": -0.4}}, "shares_within_0.3_eV_of_the_valence_band_top_percent": {"N 2p": 56, "Se 4p": 32, "Pr 5d": 8, "the rest": 4}, "shares_within_0.3_eV_of_the_conduction_band_bottom_percent": {"Pr 5d": 83, "N 2p": 5, "Se 4p": 4, "the rest": 7}, "shares_of_the_highest_filled_state_percent": {"N 2p": 67, "Se 4p": 19, "Pr 5d": 11, "the rest": 2}, "shares_of_the_lowest_empty_state_percent": {"Pr 5d": 82, "N 2p": 7, "Se 4p": 5, "the rest": 5}}, "ground_state": {"method": "r²SCAN", "program": "our DFT code", "energy_above_hull_meV_per_atom": 0, "magnetic_order_without_4f_moments": "none"}, "run_times": {"this_property": ["Our DFT code, r²SCAN single point with density of states (54 atoms, 3×3×3 k-mesh, 7×7×7 k-mesh for the density of states): 9.7 min on 16 vCPUs (Intel Xeon)."]}}